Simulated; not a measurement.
{"formula": "CeRu2P2", "space_group": "I4/mmm", "property": "magnetic ground state among collinear orders", "method": {"name": "r²SCAN", "program": "dft", "known_error": "On compounds of Ce, Yb and the actinides in our tests, it told rightly whether a magnet has a net moment or is an antiferromagnet in 29 of 41, and gave moments to 30 of 43 that have no magnetic order."}, "notes": ["The moments are spins alone, and a site's is that within a sphere whose radius is about 0.4 of its atom's shortest bond.", "The polarisation is averaged over about 0.1 eV.", "r²SCAN leaves the 4f electron of trivalent Ce at the Fermi level, which can make an insulator a metal. A partly filled 4f shell has several states in r²SCAN, and a calculation can end in one that is up to 0.1 eV per atom above the lowest.", "r²SCAN can give a metal moments that are too large, or that the real one lacks, and can choose the wrong order.", "The moment on Ce is the spin alone, without the orbital moment, which opposes the spin and is usually larger."], "caution": "Some of these results are doubtful; see the notes after them.", "values": {"magnetic_order": "ferromagnetic", "kind_of_order_is_decided_in_this_method": false, "net_moment_μB_per_formula_unit": 0.65, "magnetisation_T": 0.094, "site_moments_μB": {"Ce": 0.71, "Ru": -0.05}, "spin_polarisation_at_fermi_level_percent": 30, "list_of_orders": [{"order": "parallel spins", "energy_meV_per_magnetic_atom": 0}, {"order": "spins opposed in none of the Ce–Ce pairs at 4.06 Å and half at 5.68 Å", "energy_meV_per_magnetic_atom": 2.9}, {"order": "spins opposed in half of the Ce–Ce pairs at 4.06 Å and half at 5.68 Å", "energy_meV_per_magnetic_atom": 4.0}, {"order": "spins opposed in all of the Ce–Ce pairs at 4.06 Å and half at 5.68 Å", "energy_meV_per_magnetic_atom": 9.1}]}, "structure": {"cell": {"a": 4.059, "c": 9.802}, "sites": [["Ce", "2a", 0, 0, 0], ["Ru", "4d", 0, 0.5, 0.25], ["P", "4e", 0, 0, 0.3714]], "relaxed_in": "r²SCAN", "starting_structure": "a calculated one from the Materials Project"}, "ground_state": {"method": "r²SCAN", "program": "dft", "energy_above_hull_meV_per_atom": 0}, "notes_on_the_results": {"notes": ["By their coarse meshes of k-points, the list's energies can be several meV off.", "Learned potentials relaxed some other structures of this formula and put them higher, and DFT didn't calculate them, so one may still be lower.", "The magnetic order is undecided, since the lowest states are too close to rank with confidence. One of them has opposed spins and no net moment, and the values are for another.", "This is the lowest state found from six collinear starts. The list's distances and energies, per Ce, are from rougher runs with fewer k-points, on the structure relaxed from parallel spins. With the two compared states relaxed and with the full k-points, the best other state lies 1.7 meV per Ce higher. The list leaves out further states, from +17.7 up."]}}